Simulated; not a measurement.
{"step": "cyclo[CH2CHCHCHCHCH]* → C6H6* + H*", "abbreviations": {"C6H6": "benzene, C6H6"}, "face": "tetragonal WSi₂(112)", "about": "Part of a network of reactions for the thermal atomic layer deposition of WSi2 on itself. The slab was cut from the crystal at rev-vdW-DF2's lattice (a = 3.226, c = 7.858 Å), and is 8.4 Å thick, with its lowest 57% of atoms held and Si outermost. In rev-vdW-DF2 it had the lowest surface energy of 19 endings of 9 low-index faces that aren't polar, each in its smallest cell, at chemical potentials midway between those of the film's equilibria with its two neighbouring solids. In rev-vdW-DF2's tests of this slab with Cl, CO and an adatom, a finer k-mesh than the energies' moved an energy of adsorption by up to 0.005 eV (0.3%), a wider cell (where the site was the same) by 0.04 eV (2.4%), and more held layers by 0.09 eV (5.5%), where the percentages are of those energies' mean size. Its outer atoms shift off their symmetric places, in patterns that lie within 0.02 eV a cell of one another. The film is taken to be this form of the crystal, though it may grow in another, or be amorphous.", "method": "Plane-wave PAW DFT in our DFT code. rev-vdW-DF2 made the structures and vibrations, from starts that learned potentials proposed, and r²SCAN+rVV10, optB88-vdW and RPBE are single points on those structures. optB88-vdW is close kin to rev-vdW-DF2, so their agreement shows little, and RPBE has no dispersion, so it binds large fragments too weakly. A star marks what is adsorbed. Each fragment is alone in its cell on a clean face, where a film that grows is crowded and rough. Energies are electronic, with no zero-point energy unless they say so. The slab is W24Si60, with its lowest 48 atoms held, in a cell of 1.24 nm² by 25 Å, with a dipole correction. Its k-mesh is 2×2 shifted for structures and 3×3 for energies, which are extrapolated from a Gaussian smearing of 0.2 eV. Each energy had a search for lower electronic states. rev-vdW-DF2's also tested for a magnet, and the other methods have spin only where it found one. Wavenumbers are with the slab held still, so by the reduced mass the stretch of a bond to one of its atoms is too low, by up to about half where that atom is much the lighter. Reactants and products are each at their lowest found, and apart, from runs that aren't among those timed here. Atoms count as bonded within 1.22 times the sum of their covalent radii plus 0.1 Å, and hollows of different stacking aren't told apart.", "search": "The learned potential PET-MAD began 18 scans and 40 guesses with the bonds half made, and refined the lowest, which it also tried at 24 other places. Another learned potential climbed from 32 copies of the lowest tops. DFT tried 3 of the lowest paths, and a lower one may exist. Moves between sites and conformers are taken to be faster than the step. One calculator jumped between all these structures, which is the likely cause of any warning on its trajectory's energy.", "known_errors": ["Against 15 barriers of small molecules on Ru, Rh, Ir and NiAl, derived from measurements (three are those of functionals that match molecular beams, one of them RPBE), the mean absolute error was 0.41 eV (46% of the mean size) in rev-vdW-DF2, 0.50 (55%) in r²SCAN+rVV10, 0.35 (39%) in optB88-vdW and 0.16 (18%) in RPBE. On average rev-vdW-DF2 put the 7 from the gas 0.56 eV (77%) too low, the 5 splittings on the surface 0.29 eV (31%) too low and the 3 recombinations 0.28 eV (22%) too high. In rev-vdW-DF2, 29 differences between them of over 0.2 eV (0.87 on average) were 58% off, and 86% had the right sign. So rev-vdW-DF2 missed our pass mark (0.2 eV and 25%, with differences under 50% off and 85% right in sign). RPBE met it. Trends between faces are barely tested. No measured case had a halogen, a precursor or a large ligand, or was on Mo or a silicide.", "A random 162 steps were searched again on PET-MAD alone, about three times as hard and from another seed. In rev-vdW-DF2 its top was over 0.1 eV lower (about 14% of a typical barrier) in 24, and that much higher in 11. Only 10 of the lower ones were converged saddles that lead to the products, and those were at most 0.5 eV lower.", "As a test of the program alone, VASP made r²SCAN+rVV10 single points on the same structures for 1099 steps of smaller fragments without spin. Its barriers differed from our DFT code's by a mean 0.004 eV (0.6% of their mean size), and by at most 0.03."], "outcome": "The top is a saddle that was converged on DFT's forces, with a negative curvature along its mode. DFT relaxations from its two sides gave the structures before and after it. Those could stop at 0.05 eV/Å, so either may be a shelf and no true minimum.", "top_above_the_reactants_eV": {"rev-vdW-DF2": 0.86, "r²SCAN+rVV10": 0.85, "optB88-vdW": 0.83, "RPBE": 0.66, "range": "0.20 eV, 25% of their mean size (0.03 eV without RPBE)"}, "reaction_energy_eV": {"rev-vdW-DF2": -0.22, "r²SCAN+rVV10": -0.3, "optB88-vdW": -0.25, "RPBE": -0.29, "range": "0.08 eV, 30% of their mean size (0.08 eV without RPBE)", "signs": "agree"}, "rates": {"about": "By transition-state theory, at kT/h over the highest in free energy of the top and the two sides, with no tunnelling, diffusion or count of equivalent paths. Where two fragments meet, a constant is per site, and is to be multiplied by both coverages. The adsorbate's atoms vibrate harmonically on a rigid slab, with imaginary modes and those under 50 cm⁻¹ raised to that, which understates the entropy of what is loosely bound.", "°C": [200, 300, 400], "forward": {"rev-vdW-DF2_zero_point_change_to_the_top_eV": -0.17, "rev-vdW-DF2_prefactor_over_the_top_at_300_°C_per_s": "1.4e+14", "log10_rate_constant_per_s": {"rev-vdW-DF2": [6.6, 8.1, 9.1], "r²SCAN+rVV10": [6.7, 8.1, 9.1], "optB88-vdW": [7.0, 8.3, 9.3], "RPBE": [8.7, 9.8, 10.5], "range": [2.1, 1.7, 1.4], "range_without_RPBE": [0.4, 0.2, 0.2]}}, "backward": {"rev-vdW-DF2_zero_point_change_to_the_top_eV": -0.06, "rev-vdW-DF2_prefactor_over_the_top_at_300_°C_per_s": "3.5e+13", "log10_rate_constant_per_s": {"rev-vdW-DF2": [2.6, 4.5, 5.9], "r²SCAN+rVV10": [1.8, 3.9, 5.4], "optB88-vdW": [2.6, 4.5, 5.9], "RPBE": [3.9, 5.6, 6.9], "range": [2.1, 1.7, 1.5], "range_without_RPBE": [0.8, 0.6, 0.5]}}}, "in_rev-vdW-DF2": {"apart": {"cyclo[CH2CHCHCHCHCH]*": "C to 1 Si (×3)", "C6H6*": "C to 1 Si (×2)", "H*": "H to 1 Si"}, "along_the_path": {"before": {"eV_against_the_top_on_the_structures_mesh": -0.3, "parting_C7–H9_Å": 1.13, "bonded": "C to 1 Si"}, "top": {"eV_against_the_top_on_the_structures_mesh": 0.0, "parting_C7–H9_Å": 1.55, "bonded": "C to 1 Si; H to 1 Si"}, "after": {"eV_against_the_top_on_the_structures_mesh": -0.61, "parting_C7–H9_Å": 3.39, "bonded": "H to 1 Si"}}, "at_the_top": {"bonds_to_the_slab_Å": {"C1–Si(s)": [2.13], "H9–Si(s)": [1.65]}, "own_bonds_Å": {"C1–C3": 1.45, "C3–C5": 1.36, "C5–C7": 1.44, "C7–C10": 1.44, "C1–C12": 1.45, "C10–C12": 1.37}, "bader_charge_e": -0.55, "bader_charges_e": {"C1": -0.35, "C3": -0.02, "C5": -0.01, "C7": -0.03, "C10": -0.02, "C12": -0.03}, "work_function_eV": {"clean": 4.63, "with_it": 4.0}, "largest_move_of_a_slab_atom_Å": 0.17, "wavenumbers_cm-1": "739i 65 86 106 162 179 227 410 503 564 583 628 715 755 805 834 865 927 945 951 970 999 1006 1106 1144 1175 1317 1320 1337 1423 1437 1493 1604 2975 3043 3074 3076 3090 3092", "structure_Å": "C1 0.00 0.00 2.17; H2 -0.73 0.80 2.39; C3 1.39 0.31 2.48; H4 1.71 1.35 2.42; C5 2.28 -0.67 2.81; H6 3.32 -0.41 3.02; C7 1.88 -2.05 2.87; H8 2.50 -2.74 3.45; H9 2.53 -2.65 1.60; C10 0.48 -2.34 2.76; H11 0.13 -3.36 2.94; C12 -0.43 -1.35 2.46; H13 -1.49 -1.59 2.39; Si(s) -0.13 0.19 0.05; Si(s) 2.96 -2.94 0.04"}}, "run_times": ["a search for a fragment's poses with the learned potential PET-MAD (97 atoms): 1,042 s on 16 vCPUs (Intel Xeon).", "a search for a step's saddles with the learned potential PET-MAD (97 atoms): 616 s on 16 vCPUs (AMD EPYC).", "rev-vdW-DF2 search for a saddle and its ends in our DFT code, with the learned potential PET-MAD choosing the steps, 2 runs (97 atoms): 385 to 1,033 s each on 16 vCPUs (AMD EPYC, Intel Xeon).", "rev-vdW-DF2 relaxation of a slab in our DFT code (84 atoms): 26 s on 16 vCPUs (AMD EPYC).", "rev-vdW-DF2 single point on a slab in our DFT code, with a search for lower electronic states, 3 runs (84 to 97 atoms): 16 to 741 s each on 16 vCPUs (AMD EPYC, Intel Xeon).", "r²SCAN+rVV10 single point on a slab in our DFT code, with a search for lower electronic states, 2 runs (84 to 97 atoms): 82 to 113 s each on 16 vCPUs (AMD EPYC).", "optB88-vdW single point on a slab in our DFT code, with a search for lower electronic states, 2 runs (84 to 97 atoms): 29 to 61 s each on 16 vCPUs (AMD EPYC, Intel Xeon).", "RPBE single point on a slab in our DFT code, with a search for lower electronic states, 2 runs (84 to 97 atoms): 19 to 67 s each on 16 vCPUs (AMD EPYC, Intel Xeon).", "searches for saddles and their ends with a learned potential, and not DFT (97 atoms): 20 s on one shared H100.", "rev-vdW-DF2 force constants of an adsorbate by finite differences in our DFT code, 3 runs (97 atoms): 289 to 631 s each on 16 vCPUs (AMD EPYC)."]}